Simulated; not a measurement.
{"formula": "Ca6Ge2O", "space_group": "P2_1/c", "property": "relaxed structure and formation energy", "method": {"name": "r²SCAN", "program": "dft", "known_error": "On alloys and other crystals with few anions or none in our tests, it missed measured formation enthalpies by 0.05 eV per atom and volumes by 1.5% on average. Its competing phases and elements may have used one too. Put on one zero, their energies agreed within 0.13 meV per atom in nine of ten, but about one magnetic run in fifty ended in another state."}, "notes": ["A learned potential took the relaxation's first steps, and DFT finished it. No distortion of lower symmetry was looked for, except any that an order of spins or orbitals brings, so the crystal may be unstable against one.", "The hull is built from a list of measured and predicted phases of these elements, in the same method. Most of those were relaxed by a learned potential and then loosely by DFT, which in a few left the potential's cell as it was.", "A label such as Ca1 counts that element's sites, in the structure's order.", "The formation energy is relative to fcc Ca, diamond Ge and O₂ molecules."], "caution": "Some of these results are doubtful; see the notes after them.", "values": {"formation_energy_eV_per_atom": -1.144, "energy_above_hull_meV_per_atom": 65, "cohesive_energy_eV_per_atom": 3.71, "band_gap_eV": 0.58, "gap_is_direct": false, "least_direct_gap_eV": 0.84, "density_g_per_cm3": 2.96, "volume_Å3_per_atom": 25.07, "magnetic_order": "none", "dimensions_of_bonding": 3, "is_polar": false, "nearest_neighbours_Å": {"Ca–O": 2.4, "Ca–Ge": 3.0}, "neighbours": {"Ca1": "1 O at 2.40 Å and 2 Ge at 3.01 and 3.11 Å", "Ca2": "1 O at 2.42 Å and 3 Ge (1 at 3.01, 1 at 3.29 and 1 at 3.34 Å)", "Ca3": "1 O at 2.41 Å and 3 Ge (1 at 3.00, 1 at 3.28 and 1 at 3.35 Å)", "Ge": "8 Ca at 3.00 to 3.35 Å [2 more Ca at 3.82 to 3.89 Å]", "O": "6 Ca (2 at 2.40, 2 at 2.41 and 2 at 2.42 Å) [OCa₆ octahedron]"}, "shortest_distances_of_other_pairs_Å": {"Ca–Ca": 3.38}, "lowest_mixture_of_other_formulas": [{"formula": "Ca3GeO", "space_group": "Imma", "share_of_atoms": 0.556, "formation_energy_eV_per_atom": -1.743, "structure_is_from": "the Materials Project"}, {"formula": "Ca2Ge", "space_group": "Pnma", "share_of_atoms": 0.333, "formation_energy_eV_per_atom": -0.723, "structure_is_from": "the Materials Project"}, {"formula": "Ca", "share_of_atoms": 0.111}], "energy_above_that_mixture_meV_per_atom": 65}, "structure": {"cell": {"a": 6.779, "b": 6.91, "c": 11.775, "beta": 125.1}, "sites": [["Ca", "4e", 0.1741, 0.0142, 0.2442], ["Ca", "4e", 0.2381, 0.7151, 0.0366], ["Ca", "4e", 0.3221, 0.2024, 0.0376], ["Ge", "4e", 0.2604, 0.0425, 0.7502], ["O", "2a", 0, 0, 0]], "relaxed_in": "r²SCAN", "before_relaxation": {"source": "a calculated one from the Alexandria database", "space_group": "P2_1/c", "cell": {"a": 6.816, "b": 6.982, "c": 11.849, "beta": 125.02}, "sites": [["Ca", "4e", 0.1717, 0.0152, 0.2445], ["Ca", "4e", 0.2377, 0.7135, 0.0378], ["Ca", "4e", 0.3253, 0.2009, 0.039], ["Ge", "4e", 0.2623, 0.0465, 0.7503], ["O", "2a", 0, 0, 0]]}}, "notes_on_the_results": {"notes": ["With a gap as narrow as this crystal's, r²SCAN can put the wrong valley lowest, as it does in Ge.", "Learned potentials relaxed some other structures of this formula and put them higher, and DFT didn't calculate them, so one may still be lower. The nearest is in space group Fm-3m, and is estimated to lie about 25 meV per atom higher.", "The relaxed crystal is itself among the listed phases, one from Alexandria.", "No moments survive from a start with parallel spins.", "The band gap is indirect, from the zone-boundary point k = (0.5, 0, 0) to Γ. The least direct gap lies at the zone-boundary point k = (0.5, 0, 0). Here k is in the reciprocal axes of the conventional cell.", "At its size, the gap in r²SCAN is typically 20 to 40% too narrow, by our tests, and can be under half the real one."]}, "run_times": {"relaxation_and_ground_state": ["The learned potential PET-MAD, first guess at the structure, which DFT may not use (18 atoms): 18 s on 4 vCPUs (AMD EPYC).", "r²SCAN single point (18 atoms, 24 k-points, spin-polarised): 32 s on 4 vCPUs (AMD EPYC).", "r²SCAN single point (18 atoms, 96 k-points): 12 s on 16 vCPUs (AMD EPYC).", "r²SCAN relaxation (18 atoms, 48 k-points, 5 steps): 17 s on 16 vCPUs (AMD EPYC).", "r²SCAN single point with band energies, 2 runs (18 atoms, 60 k-points): 10 s (bands at 21 k-points) and 19 s (bands at 103 k-points) on 16 vCPUs (AMD EPYC).", "Together these used 19 vCPU-minutes."]}}